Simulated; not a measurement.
{"formula": "In4As3P", "space_group": "Pmm2", "property": "point defect", "of": {"defect": "P on In's site", "site": ["In", "1a", 0, 0, 0]}, "method": {"name": "DD-RSH-CAM supercell at one k-point, with the atoms held where r²SCAN+rVV10 left them after a search in PBEsol, and corrected for its size", "program": "VASP 6.6.1, with our DFT code for the band gap and the permittivities, and pydefect 0.10.1 for the correction", "known_error": "This sort of defect wasn't checked systematically, but donors' levels deeper than 0.1 eV were 0.4 eV from measured ones on average, and anion vacancies' 0.2 eV."}, "notes": ["Those differ slightly, which adds to the error of any difference between the runs, and can by itself fail a check.", "A shallow level's depth isn't the hybrid's own, since the model takes its mass and permittivity from the study in r²SCAN."], "caution": "Some of these results are doubtful; see the notes after them.", "structure": {"cell": {"a": 4.264, "b": 8.531, "c": 6.032}, "sites": [["In", "1a", 0, 0, 0], ["In", "1b", 0, 0.5, 0.0151], ["In", "2h", 0.5, 0.2559, 0.4998], ["As", "1c", 0.5, 0, 0.2544], ["As", "2g", 0, 0.2536, 0.7538], ["P", "1d", 0.5, 0.5, 0.2532]], "relaxed_in": "r²SCAN+rVV10", "starting_structure": "a calculated one from the Materials Project"}, "values": {"host_band_gap_eV": 0.7, "stable_charges": [2, 1, 0], "transition_levels": [{"charges": "+2/+1", "above_valence_band_eV": 0.69, "below_conduction_band_eV": 0.02, "kind": "shallow donor"}, {"charges": "+1/0", "above_valence_band_eV": 0.7, "below_conduction_band_eV": 0.0, "kind": "shallow donor"}]}, "ground_state": {"method": "r²SCAN+rVV10", "program": "our DFT code", "energy_above_hull_meV_per_atom": 2, "magnetic_order": "none"}, "notes_on_the_results": {"notes": ["Charges from +2 to −4 were calculated, in a supercell of 48 atoms whose images lie 10.4 Å apart. There, at one mean-value k-point, away from Γ, VASP relaxed 30 defect structures with PBEsol, and then, with r²SCAN+rVV10, the best at each charge that the defect held. A relaxation stops, often at its first step in the second functional, once it is predicted to gain under 4 meV more in the first or 8 meV in the second, and that gain is counted. One that runs out of steps may have up to 50 meV left. The size correction (after Kumagai and Oba) uses a static permittivity of 13.7 to 14.4 by axis, from our DFT code's perturbation theory with r²SCAN. That functional gives this crystal a direct gap of only 0.36 eV, so the permittivity is a rough one, from a coarse k-mesh that avoids the points of high symmetry. Of three sites it is on the one that is lowest at a charge of +2, by 0.05 and 0.09 eV in PBEsol. Its other charges were started only there, and on another site its levels may differ.", "VASP then ran DD-RSH-CAM on three of the defect's structures and on the perfect cell, with the atoms held. Those are the states that were stable in r²SCAN or might become so, and the hybrid hasn't tested any other charge. The valence-band top is the perfect cell's highest level, moved by r²SCAN's step from its k-point to the true top, and the gap of 0.7 eV is DD-RSH-CAM's by our DFT code. DD-RSH-CAM's share of exact exchange falls from 100% at short range to 8% at long range, which is the inverse of the crystal's electronic permittivity, and is half way between at 0.4 Å.", "As the Fermi level rises through the gap, the defect's charge goes from +2 to +1, then 0. (+2/+1) is shallow: no deeper state of its electron was found, and a hydrogen-like model with a calculated band mass of 0.057 free-electron masses binds it by roughly 0.016 eV. (+1/0) is shallow: no deeper state of its electron was found, and a hydrogen-like model with a calculated band mass of 0.057 free-electron masses binds it by under 0.01 eV. No negative state was found to be stable in the gap.", "Counting from the valence-band top, the study from r²SCAN+rVV10's energies, in HSE06's gap of 0.6 eV, has (+2/+1) at 0.60 eV; (+1/0) not settled. That puts (+2/+1) 0.03 eV below HSE06's conduction-band bottom.", "At a charge of +2, it has 4 As at 2.38 Å, where In had 4 As at 2.63 Å.", "With so narrow a gap in r²SCAN the bands are far from parabolic, so the band mass is rough, and so is a shallow level's depth. Only the nearest neighbours are listed, so longer bonds may be left out.", "The remaining notes are on the crystal's structure and ground state.", "In r²SCAN+rVV10, a gap as narrow as this crystal's is often half the real one, or less."]}, "run_times": {"this_property": ["Our DFT code, r²SCAN DFPT permittivity and Born charges with their ground state (8 atoms, 180 k-points, further k-points of its own for the field's response): 1.7 min on 16 vCPUs (Intel Xeon).", "Our DFT code, RPA@r²SCAN dielectric matrix at one q-point with its ground state (8 atoms, 4 k-points, 915 empty bands, 150 eV screening cutoff): 20 s on 16 vCPUs (AMD EPYC).", "Our DFT code, DD-RSH-CAM single point (8 atoms, 108 k-points): 68 s on 16 vCPUs (AMD EPYC).", "Our DFT code, DD-RSH-CAM's screened stand-in single point with band energies (8 atoms, 108 k-points, bands at 3 k-points): 2.6 min on 16 vCPUs (AMD EPYC).", "Our DFT code, r²SCAN single point, 2 runs (8 atoms): 10 s (54 k-points) and 20 s (180 k-points) on 4 vCPUs (AMD EPYC).", "Our DFT code, r²SCAN single point with band energies (8 atoms, 108 k-points, bands at 135 k-points): 10 s on 16 vCPUs (AMD EPYC).", "Our DFT code, r²SCAN single point with band energies, 3 runs (8 atoms, 108 k-points): from 10 s (bands at 4 k-points) to 14 s (bands at 17 k-points) on 4 vCPUs (AMD EPYC), summing to 35 s.", "Our DFT code, HSE06 single point with band energies (8 atoms, 108 k-points, bands at 3 k-points): 2.3 min on 16 vCPUs (AMD EPYC).", "Our DFT code, r²SCAN DFPT permittivity and Born charges with their ground state (8 atoms, 54 k-points): 87 s on 16 vCPUs (AMD EPYC).", "Our DFT code, r²SCAN DFPT Γ-point phonons with their ground state (8 atoms, 54 k-points): 7.7 min on 16 vCPUs (AMD EPYC).", "pydefect, finite-size charge corrections, 33 runs: 1 to 4 s each on 4 vCPUs (AMD EPYC), summing to 78 s.", "Its runs, timed or not, include those on the perfect crystal, and the semilocal search for the defect's structures."]}}